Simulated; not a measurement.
{"material": "amorphous SiO₂/largely crystalline HfO₂ with an oxide layer of 50% Ce and 50% Yb, at 3.6×10¹⁴ cations/cm²", "family": "thinner and thicker dipole layers between amorphous silica and largely crystalline hafnia", "design": {"dopant": "Ce", "codopant": "Yb", "share": 50, "cations": 4}, "added_cations_1e14_per_cm2": {"Ce": 1.81, "Yb": 1.81}, "method": "Learned potentials made this structure. NEP89 quenched the two films, and PET-MAD relaxed them, and then, with every mass set to 25 u, melted the middle of the stack at 5000 K, held it at 3200 K for 4.5 ps, cooled it to 1400 K in 9 ps and then to 100 K, and relaxed it. r²SCAN in VASP at 420 eV (PAW, Γ point, dipole correction) then relaxed it for up to 12 steps, towards 0.12 eV/Å. Atoms tagged 0 stayed where the potentials put them, and those tagged 2 moved as one body. A threshold shift is the vacuum step of a blank, which is the same stack with a layer of HfO₂, less this stack's. The learned potential is poor for open 4f shells, so it melted Lu in place of Yb, and only the DFT relaxation tells the two apart. There Yb is trivalent, with its 4f electrons held in the core, so their levels are left out of the gap. Our DFT code has no PAW file of Eu, Gd or Yb with 4f in the core, so VASP calculated these cells. The undoped ones are our DFT code's. The blank's layer has as many cations as this one. What HSE06 adds to the blank is taken from a blank with eight. No cell was tested for whether bonds still join the silica to the hafnia.", "check_against_measurements": "At this dose the method failed its check. With La, Al and Y, mean shifts from the blank were 0.165 V off, where predicting no shift gives 0.166, though the three came out in the measured order. From the stack with no layer, which wasn't the check's zero, they were 0.05 V off. The measured values were interpolated or scaled from other doses, and the other elements and quantities are unchecked at this one. No measured shift was compared for Ce. No measured shift was compared for Yb.", "limits": "There is no silicon channel, gate metal or fixed charge, and the layer was put at the interface by hand. The potentials have no explicit long-range electrostatics. PET-MAD's energies favour large dipoles more than r²SCAN's do, so it probably exaggerates differences between layers. The slab's free faces can set its gap. The melt's height is fixed by an assumed volume for each oxide, which the added thickness mostly repeats.", "note": "This is one small glass. Its step scatters from glass to glass by 0.6 to 1.2 V, depending on the layer, so only the mean of many is a prediction. A state's shares are of its weight inside VASP's PAW spheres, and another division would give other shares.", "zero_of_the_shifts": "The blank only adds HfO₂ to HfO₂, which should shift nothing, yet its vacuum step lies 0.21 ± 0.05 V from that of the stack with no layer, for an unknown cause. So the zero of these shifts is unsure by about that much, and those from the blank were mostly more negative than the measured ones.", "threshold_shift_of_all_cells_V": {"mean": -0.228, "standard_error": 0.074, "cells": 122, "mean_from_the_stack_with_no_layer": -0.015}, "r2SCAN": {"vacuum_step_hafnia_less_silica_eV": -2.215, "slab_gap_eV": 1.173, "highest_filled_state_shares": {"O": 0.94, "Si": 0.01, "Hf": 0.01, "Yb": 0.05, "Ce": 0.0}, "lowest_empty_state_shares": {"O": 0.02, "Si": 0.0, "Hf": 0.0, "Yb": 0.0, "Ce": 0.98}, "threshold_shift_V": 0.986, "largest_force_left_eV_per_angstrom": 0.096, "dopants": {"Ce": {"effective_coordination_number": 4.66, "oxygen_bond_angstrom": 2.206, "share_of_its_oxygens_on_Si": 0.55, "share_of_its_oxygens_on_Hf": 0.45}, "Yb": {"effective_coordination_number": 5.61, "oxygen_bond_angstrom": 2.217, "share_of_its_oxygens_on_Si": 0.7, "share_of_its_oxygens_on_Hf": 0.6}}, "Si_O_Si_bridges": 40, "oxygens_on_one_Si": 16, "O_O_bonds": 0}, "structure_from_the_learned_potentials": {"cell_angstrom": [10.5, 10.5, 28.0], "elements": "O Si Si O O O Si O O O O Si O Si Si O Si Si O O O Si Si O O O O O O O O O Si O O O Si Si O O O Si O O O O Si O Si O Si O O O O Si O O Si Si O O Si Si O O Si O Si O O O Hf O O Hf O O Hf O O O Hf Hf Hf O O Hf O O Hf O O Hf O O O Hf O O O O O O Hf Hf O O O O O O O O O O O Hf Hf O O O O O O Hf Hf O O Hf O O Hf Hf Hf O O O O Hf O Hf Hf Hf O Yb Ce O O O Ce O O Yb O", "tags": "11011110011110101111101110110111100101000000001100000110011111001001000012212211222112212211122211111112211121121222122111212212221122222111122111111111111", "positions_angstrom": [[1.342, 2.515, 10.008], [1.688, 8.013, 9.651], [0.545, 3.571, 9.044], [10.341, 2.854, 12.327], [0.006, 4.655, 10.123], [6.982, 5.306, 12.868], [2.371, 4.83, 13.31], [4.433, 6.752, 5.457], [5.133, 9.379, 5.953], [9.052, 9.401, 10.958], [4.847, 5.487, 9.677], [9.983, 6.098, 10.671], [9.12, 8.636, 13.699], [8.955, 9.348, 7.094], [5.466, 8.93, 11.951], [5.259, 4.156, 5.513], [8.551, 9.556, 12.512], [4.12, 1.087, 15.872], [0.51, 1.557, 14.795], [4.886, 1.195, 10.479], [7.742, 2.801, 12.24], [8.358, 6.497, 8.348], [1.57, 0.695, 13.998], [3.825, 4.735, 14.071], [2.39, 3.619, 12.155], [4.256, 7.725, 7.895], [8.602, 6.454, 9.914], [9.676, 5.979, 12.215], [6.817, 6.023, 8.271], [5.287, 3.452, 12.19], [3.109, 0.807, 17.123], [6.929, 9.297, 12.608], [5.731, 0.094, 9.666], [9.848, 2.943, 8.07], [9.446, 10.3, 8.308], [4.878, 7.514, 12.41], [4.066, 5.213, 5.891], [1.268, 2.567, 11.641], [5.896, 3.523, 7.924], [5.955, 1.586, 5.998], [10.474, 4.151, 5.781], [6.244, 3.152, 6.378], [1.408, 8.662, 8.131], [2.59, 8.597, 5.89], [10.284, 9.016, 6.168], [8.441, 7.936, 7.668], [6.765, 4.05, 11.877], [9.434, 1.428, 10.492], [6.064, 0.06, 6.612], [7.864, 3.404, 6.191], [1.165, 8.214, 6.598], [2.559, 4.74, 5.444], [1.379, 4.453, 7.947], [7.303, 0.394, 9.757], [1.788, 1.166, 12.374], [1.242, 4.994, 6.395], [0.971, 6.608, 6.427], [2.535, 6.625, 9.465], [9.046, 1.937, 11.997], [8.862, 0.07, 9.81], [5.52, 9.124, 10.34], [6.965, 4.196, 10.266], [9.262, 3.897, 6.856], [3.867, 6.323, 8.684], [2.324, 8.902, 10.803], [5.434, 0.229, 8.112], [4.122, 8.143, 6.297], [0.33, 7.375, 10.231], [6.134, 4.733, 8.985], [9.126, 5.378, 7.497], [7.634, 10.082, 6.455], [3.843, 5.244, 7.49], [3.256, 4.204, 16.054], [5.573, 7.778, 20.74], [5.572, 0.001, 20.546], [8.823, 6.087, 13.958], [9.072, 7.778, 20.738], [7.324, 5.292, 22.501], [10.461, 3.308, 15.684], [7.172, 7.105, 14.815], [9.075, 0.001, 20.546], [0.322, 2.851, 22.551], [9.073, 3.999, 22.128], [8.896, 3.325, 18.649], [8.893, 0.36, 17.962], [3.822, 5.292, 22.501], [9.071, 2.527, 20.738], [10.457, 8.6, 15.429], [3.822, 8.1, 22.553], [7.322, 2.85, 22.556], [8.962, 6.363, 18.127], [0.29, 3.347, 19.336], [9.294, 2.175, 17.049], [9.074, 9.248, 22.13], [0.323, 8.1, 22.552], [0.324, 0.042, 22.503], [0.266, 0.402, 18.681], [1.462, 4.7, 18.482], [1.596, 8.747, 16.86], [1.618, 3.34, 16.932], [5.491, 8.072, 16.865], [4.512, 2.642, 15.87], [4.27, 6.729, 18.852], [0.322, 5.292, 22.501], [2.073, 3.998, 22.127], [5.363, 5.125, 18.323], [2.27, 5.902, 16.934], [9.93, 4.735, 17.35], [7.322, 0.041, 22.503], [0.014, 6.809, 14.829], [7.658, 1.681, 18.94], [9.074, 5.252, 20.543], [9.052, 10.122, 16.075], [2.074, 0.001, 20.546], [5.573, 5.252, 20.545], [5.573, 2.527, 20.74], [7.198, 9.694, 17.993], [5.573, 3.998, 22.128], [7.322, 6.663, 21.027], [3.698, 4.068, 18.321], [8.873, 0.608, 12.91], [0.31, 6.485, 18.968], [2.073, 2.526, 20.738], [5.388, 0.128, 15.625], [3.823, 2.851, 22.554], [3.822, 1.412, 21.029], [3.43, 7.502, 16.81], [7.323, 8.1, 22.555], [2.072, 5.252, 20.545], [2.073, 9.248, 22.128], [7.428, 4.646, 18.221], [4.405, 9.986, 12.609], [0.322, 6.662, 21.027], [5.574, 9.248, 22.13], [0.321, 1.412, 21.028], [2.072, 7.778, 20.736], [3.823, 0.042, 22.504], [3.643, 7.644, 14.874], [1.525, 4.244, 14.583], [2.064, 10.125, 18.236], [1.31, 9.592, 14.043], [7.322, 1.412, 21.029], [3.822, 6.663, 21.027], [5.713, 8.619, 18.752], [7.13, 7.027, 18.96], [2.721, 8.229, 12.81], [7.056, 9.093, 15.696], [4.869, 5.559, 16.403], [3.112, 0.989, 14.514], [9.07, 4.326, 14.737], [4.31, 1.677, 12.421], [9.054, 7.731, 16.805], [2.107, 6.241, 12.675], [5.307, 6.289, 14.142], [3.747, 9.111, 18.551]]}, "structure_after_r2SCAN": {"cell_angstrom": [10.5, 10.5, 28.0], "elements": "O Si Si O O O Si O O O O Si O Si Si O Si Si O O O Si Si O O O O O O O O O Si O O O Si Si O O O Si O O O O Si O Si O Si O O O O Si O O Si Si O O Si Si O O Si O Si O O O Hf O O Hf O O Hf O O O Hf Hf Hf O O Hf O O Hf O O Hf O O O Hf O O O O O O Hf Hf O O O O O O O O O O O Hf Hf O O O O O O Hf Hf O O Hf O O Hf Hf Hf O O O O Hf O Hf Hf Hf O Yb Ce O O O Ce O O Yb O", "tags": "11011110011110101111101110110111100101000000001100000110011111001001000012212211222112212211122211111112211121121222122111212212221122222111122111111111111", "positions_angstrom": [[1.431, 2.548, 9.966], [1.718, 8.032, 9.63], [0.545, 3.571, 9.044], [10.528, 2.909, 12.322], [0.031, 4.665, 10.125], [7.114, 5.418, 12.816], [2.516, 4.91, 13.197], [4.433, 6.752, 5.457], [5.133, 9.379, 5.953], [8.955, 9.496, 10.916], [4.848, 5.487, 9.685], [10.033, 6.13, 10.642], [9.246, 8.709, 13.633], [8.955, 9.348, 7.094], [5.599, 9.065, 11.967], [5.259, 4.156, 5.513], [8.626, 9.667, 12.503], [4.267, 1.232, 15.82], [0.653, 1.631, 14.745], [4.933, 1.324, 10.474], [7.953, 2.932, 12.215], [8.358, 6.497, 8.348], [1.707, 0.764, 13.95], [3.959, 4.855, 13.972], [2.569, 3.675, 12.064], [4.256, 7.725, 7.895], [8.629, 6.455, 9.914], [9.795, 6.011, 12.199], [6.817, 6.023, 8.271], [5.49, 3.473, 12.294], [3.309, 0.971, 17.112], [6.997, 9.486, 12.745], [5.822, 0.258, 9.647], [9.848, 2.943, 8.07], [9.446, 10.3, 8.308], [5.042, 7.622, 12.367], [4.066, 5.213, 5.891], [1.426, 2.622, 11.587], [5.896, 3.523, 7.924], [5.955, 1.586, 5.998], [10.474, 4.151, 5.781], [6.244, 3.152, 6.378], [1.408, 8.662, 8.131], [2.59, 8.597, 5.89], [10.284, 9.016, 6.168], [8.441, 7.936, 7.668], [6.921, 4.127, 11.866], [9.579, 1.475, 10.487], [6.064, 0.06, 6.612], [7.864, 3.404, 6.191], [1.165, 8.214, 6.598], [2.559, 4.74, 5.444], [1.379, 4.453, 7.947], [7.366, 0.703, 9.684], [1.955, 1.231, 12.338], [1.242, 4.994, 6.395], [0.971, 6.608, 6.427], [2.523, 6.621, 9.445], [9.218, 2.021, 11.984], [8.883, 0.19, 9.775], [5.759, 9.302, 10.378], [6.997, 4.21, 10.249], [9.262, 3.897, 6.856], [3.867, 6.323, 8.684], [2.412, 8.923, 10.752], [5.434, 0.229, 8.112], [4.122, 8.143, 6.297], [0.343, 7.438, 10.222], [6.134, 4.733, 8.985], [9.126, 5.378, 7.497], [7.634, 10.082, 6.455], [3.843, 5.244, 7.49], [3.394, 4.345, 15.942], [5.71, 7.914, 20.568], [5.709, 0.138, 20.375], [8.967, 6.183, 13.921], [9.21, 7.914, 20.567], [7.462, 5.428, 22.329], [10.618, 3.41, 15.578], [7.321, 7.202, 14.78], [9.212, 0.137, 20.375], [0.459, 2.987, 22.379], [9.21, 4.135, 21.956], [9.038, 3.45, 18.499], [9.037, 0.486, 17.832], [3.959, 5.428, 22.33], [9.208, 2.663, 20.567], [10.594, 8.698, 15.344], [3.959, 8.236, 22.382], [7.459, 2.986, 22.385], [9.1, 6.471, 18.002], [0.422, 3.493, 19.196], [9.45, 2.287, 16.926], [9.211, 9.384, 21.958], [0.46, 8.236, 22.381], [0.46, 0.179, 22.332], [0.407, 0.545, 18.551], [1.597, 4.836, 18.34], [1.747, 8.898, 16.734], [1.767, 3.473, 16.82], [5.604, 8.227, 16.733], [4.641, 2.787, 15.742], [4.423, 6.869, 18.695], [0.459, 5.429, 22.33], [2.21, 4.134, 21.956], [5.522, 5.268, 18.17], [2.419, 6.034, 16.816], [10.074, 4.856, 17.224], [7.46, 0.177, 22.332], [0.154, 6.903, 14.781], [7.802, 1.814, 18.794], [9.211, 5.388, 20.372], [9.202, 10.221, 15.968], [2.21, 0.137, 20.375], [5.71, 5.388, 20.374], [5.71, 2.663, 20.569], [7.336, 9.826, 17.868], [5.71, 4.135, 21.956], [7.459, 6.799, 20.856], [3.858, 4.225, 18.174], [9.014, 0.7, 12.906], [0.448, 6.62, 18.819], [2.21, 2.662, 20.567], [5.537, 0.281, 15.553], [3.96, 2.987, 22.382], [3.959, 1.548, 20.858], [3.551, 7.646, 16.7], [7.46, 8.236, 22.384], [2.209, 5.388, 20.373], [2.21, 9.384, 21.957], [7.577, 4.778, 18.072], [4.466, 10.07, 12.58], [0.459, 6.798, 20.855], [5.711, 9.384, 21.958], [0.458, 1.548, 20.857], [2.209, 7.914, 20.565], [3.96, 0.178, 22.333], [3.776, 7.739, 14.774], [1.668, 4.316, 14.466], [2.204, 10.26, 18.126], [1.44, 9.665, 13.965], [7.459, 1.548, 20.858], [3.959, 6.799, 20.856], [5.839, 8.758, 18.607], [7.259, 7.157, 18.805], [2.843, 8.292, 12.751], [7.19, 9.221, 15.578], [5.025, 5.691, 16.266], [3.233, 1.063, 14.496], [9.205, 4.419, 14.669], [4.414, 1.769, 12.43], [9.198, 7.864, 16.717], [2.227, 6.314, 12.559], [5.465, 6.365, 14.08], [3.868, 9.236, 18.438]]}, "run_times": ["melt and quench of 2 cells with the learned potential PET-MAD, 64 runs (155 atoms): 1,972 to 4,486 s each on 4 vCPUs (AMD EPYC, Intel Xeon).", "r²SCAN relaxation in VASP, 128 runs (155 atoms): 1,279 to 12,850 s each on 16 vCPUs (AMD EPYC, Intel Xeon).", "HSE06 single point in VASP, 4 runs (155 atoms): 1,274 to 2,523 s each on 16 vCPUs (AMD EPYC, Intel Xeon)."]}